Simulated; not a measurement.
{"formula": "BaB6", "space_group": "Pm-3m", "property": "Raman spectrum", "method": {"name": "harmonic modes at Γ, from force constants by perturbation theory in r²SCAN", "program": "Our DFT code, with our own scripts for the modes and their symmetries", "known_error": "In our tests on 8 metals, half of 23 measured Raman lines were met within 2.1%, but three were 13 to 15% off."}, "notes": ["Only a few kinds of bond are examined in naming a mode's motion, so it may also stretch others.", "The lines' areas aren't calculated.", "The k-points can move a metal's low modes far: in our tests a denser mesh raised one by half in one metal, and made a large imaginary one real in another."], "caution": "Some of these results are doubtful; see the notes after them.", "structure": {"cell": {"a": 4.268}, "sites": [["Ba", "1a", 0, 0, 0], ["B", "6f", 0.2058, 0.5, 0.5]], "relaxed_in": "r²SCAN", "starting_structure": "a measured one from the Crystallography Open Database"}, "values": {"lines_allowed_by_symmetry": 3, "strongest_line_cm-1": null, "strongest_line_percent_of_area": null, "strongest_line_efficiency_1e-9_per_cm_per_sr": null, "total_efficiency_1e-9_per_cm_per_sr": null, "lines": [{"frequency_cm-1": 769, "symmetry": "T2g", "kinetic_energy_and_motion": "B 100%; stretches B–B"}, {"frequency_cm-1": 996, "symmetry": "Eg", "kinetic_energy_and_motion": "B 100%; stretches B–B"}, {"frequency_cm-1": 1116, "symmetry": "A1g", "kinetic_energy_and_motion": "B 100%; stretches B–B"}], "optical_modes_by_where_symmetry_allows_them": {"Raman": "A1g + Eg + T2g", "infrared": "2T1u", "neither Raman nor infrared": "T1g + T2u"}}, "ground_state": {"method": "r²SCAN", "program": "our DFT code", "energy_above_hull_meV_per_atom": 0, "magnetic_order": "none"}, "repeats": [{"of": "the Raman spectrum", "report": ["Where the record gives no value, any figure that this repeat has for it isn't a value either.", "The force constants were calculated again, by displacements in VASP with r²SCAN, on the first calculation's structure, with no atom relaxed again. The highest mode lies at 1115 cm⁻¹."]}], "notes_on_the_results": {"notes": ["In r²SCAN the crystal has no gap, so any laser would be in resonance.", "A separate calculation of its harmonic spectrum, by frozen waves, found no imaginary mode at its own wavevectors.", "The remaining notes are on the crystal's structure and ground state.", "The ground state's bands, in r²SCAN, touch or overlap only slightly, and that functional can close a real gap."]}, "run_times": {"this_property": ["Our DFT code, r²SCAN DFPT Γ-point phonons with their ground state (7 atoms, 1,024 k-points): 32 s on 16 vCPUs (AMD EPYC)."]}}